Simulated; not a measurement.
{"formula": "SrAg4In", "space_group": "F-43m", "property": "optical response and colour of a metal", "method": {"name": "r²SCAN", "program": "dft", "known_error": "In our tests on 21 metals, its reflectance near 633 nm missed the measured one by 4 percentage points in the median, but by 19 to 28 in copper, TiN and AuAl₂, and in an earlier test by 38 in VN."}, "notes": ["The spectrum is that of independent particles, without local fields or spin–orbit coupling. The free electrons' damping isn't calculated, but taken as 0.1 eV. The transitions between bands are smeared by 0.1 eV, and their lifetimes, which would smooth peaks and dips, are left out.", "A reflectance is a flat surface's at normal incidence, and the colour is that of its mirror reflection in daylight. They and ε are means over polarisations. The film is free-standing and has that mean ε, and the sunlight is AM1.5G. The sphere is far smaller than the wavelength, and a value for a range is a mean over photon energy.", "r²SCAN puts the filled d bands of Ag too high, so any transitions from them begin too low, in a true metal by some tenths of an eV.", "The lowest plasmon is taken as the first energy at which ε₁ rises through zero with an ε₂ under 2, or under 5 if that zero is sharp. The strongest peak of energy loss can lie far higher. Over 8 eV ε₁ often grazes zero, so the plasmon can be many eV wide, and another zero could have counted. Its energy hasn't been tested against measurement."], "structure": {"cell": {"a": 8.012}, "sites": [["Sr", "4a", 0, 0, 0], ["Ag", "16e", 0.6244, 0.6244, 0.6244], ["In", "4c", 0.25, 0.25, 0.25]], "relaxed_in": "r²SCAN", "starting_structure": "a calculated one from the Alexandria database"}, "values": {"unscreened_plasma_energy_of_free_electrons_eV": 5.01, "lowest_plasmon_eV": 9.25, "interband_onset_eV": null, "reflectance_percent": {"450 nm": 69, "550 nm": 74, "633 nm": 70, "650 nm": 69}, "permittivity_at_633_nm": {"ε1": -15, "ε2": 26}, "interband_ε2": {"0.5 eV": 97, "0.75 eV": 23, "1 eV": 11, "1.25 eV": 20, "1.5 eV": 33, "2 eV": 24, "3 eV": 5.5, "5 eV": 2.6}, "plasmonic_quality_−ε1/ε2_at_633_nm": 0.58, "colour_CIELAB": {"L*": 88, "a*": -4, "b*": 3, "C*": 5}, "sunlight_absorbed_by_an_opaque_piece_percent": 33, "daylight_through_a_10_nm_film_percent": 22, "absorption_of_a_small_sphere_in_water_um2_per_um3": {"400 to 700 nm": 21, "700 to 1350 nm": 5.2}, "mean_interband_ε2_from_800_to_2500_nm": 29}, "ground_state": {"method": "r²SCAN", "program": "dft", "energy_above_hull_meV_per_atom": 25, "magnetic_order": "none"}, "notes_on_the_results": {"notes": ["The mean ε₁ first rises through zero at 1.14 eV, but with an ε₂ of 18 that is too damped to count as a plasmon. The lowest zero that is sharp, or has little loss, is the plasmon at 9.25 eV.", "Up to 8 eV, the mean ε₂ of the transitions between bands has local peaks of 100 at 0.5 eV, 38 at 1.6 eV, 7.6 at 3.4 eV and 3.4 at 7.6 eV. It is already over 1 at 0.3 eV, the lowest energy that is looked at, so no onset is given. A clear window, in which it stays under 1 just above the plasmon, is looked for only where the plasmon lies under 5 eV.", "Between 0.5 and 5 eV, a small sphere of it in water absorbs with its most prominent peak at 4.54 eV, where its cross-section for each volume is 168 μm² per μm³ and ε is −2.9 + 2.7i. The sphere's plasmon needs ε₁ near −3.5 and a small ε₂."]}, "run_times": {"this_property": ["r²SCAN single point with independent-particle optics (6 atoms, 8×8×8 k-mesh, 92 bands, k·p interpolation between the k-points): 24 s on 4 vCPUs (AMD EPYC)."]}}